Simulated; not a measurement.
{"material": "amorphous Y₀.₉Ti₀.₁O₀.₉₄N₀.₄ on monolayer WSe₂", "family": "amorphous insulators on monolayer channels", "design": {"channel": "WSe2", "host": "Y", "guest": "Ti", "share": 0.1, "nitrogen": 0.3}, "what": "one periodic stack of amorphous Y₀.₉Ti₀.₁O₀.₉₄N₀.₄ and monolayer WSe₂, with two interfaces", "formula": "Ti5W12Y45H8N21O50Se24", "method": "A stack is periodic, with one perfect trigonal prismatic sheet of 12 formula units between the two faces of a film of the insulator. The film was melted and quenched alone by the learned potential PET-MAD, with every mass set to 25 u, and four hydrogens on each face, which extra anions balance (two H₂O in an oxide). Restraints kept it within 21 Å, the anions apart, and each hydrogen on an anion near its face. That potential, with D3's dispersion, laid the sheet on the film and set the stack's height. Then r²SCAN+rVV10 relaxed its atoms for up to about eight steps at Γ, and r²SCAN at one other k-point lined up the sheet and the film's middle by the potentials at their atoms. The insulator's edges are medians over 6 cells of the glass alone, which PET-MAD quenched and r²SCAN relaxed. They are from PBE0 with 1/ε∞ of exact exchange, in one snapshot of PET-MAD's zero-point and 300 K vibrations. The sheet is cut from the 2H crystal, as r²SCAN+rVV10 relaxes that. Its edges are the free sheet's in HSE06, each moved as spin–orbit coupling moves r²SCAN's. The code is our DFT code, but for the crystal, the spin–orbit shifts and the glass's ε∞, which are VASP's.", "check_against_measurements": {"summary": "This method failed its check, against 20 barriers for holes by photoemission on MoS₂ and WS₂ of one or more layers. A change of insulator was 1.31 eV off (root mean square), where 0.5 was allowed and predicting no change gives 1.28. The values were 1.0 eV off, and the worst, one each of TiO₂ and ZnO, 2.5 eV. Three changes of channel on silica were 0.95 eV off, against 0.57. Six conduction edges by internal photoemission were from 0.4 eV too low to 1.4 eV too high. These figures are from before hydrogen was tethered to the anions in the melt. The channel's gap, which the barrier for electrons subtracts, is unchecked, as are the density, the permittivity and the bonds.", "properties": {}}, "caveats": ["The barriers rest on the dipoles of the film's faces, which the potential and the assumed amount of hydrogen set, and the standard errors leave that out. The potential feels no long-range field, and nothing keeps a film unpolarised. So a stack's barriers are for the film's middle, between faces whose own can differ by 2 eV. An insulator that is grown on a sheet may meet it quite differently, and its screening of the sheet's gap isn't included.", "A stack has a gap if r²SCAN gives it over 0.3 eV at its one k-point. The others are averaged in, and the mean is unsound if they are the majority.", "By our own rule, a cell is partly crystallised if its cations' strongest Bragg peak is over half a perfect crystal's. Glassy ones have 0.15 to 0.4 of it, and some lie between.", "The hybrid's gaps of these glasses can miss those of real films by about 2 eV either way. Silica's is 9.9 eV against a measured 8.9 (Afanas'ev and Stesmans, 2000).", "The quick quench leaves defects in some films, such as molecules of water, or silicon with under four anions."], "this_stack": {"electron_barrier_ev": 2.092, "hole_barrier_ev": 0.172, "r2scan_gap_at_one_k_point_ev": 1.15}, "mean_of_all_stacks": {"electron_barrier_ev": 2.295, "hole_barrier_ev": -0.026, "percent_with_a_gap": 100.0}, "partly_crystallised": false, "strongest_bragg_peak_of_the_cations": 0.244, "closest_pair_across_without_hydrogen": {"atoms": "Se–N", "angstrom": 3.01}, "hydrogens_on_no_anion": 0, "oxygens_with_two_or_more_hydrogens": 0, "quench_ps": 15.0, "structure_from_learned_potential": {"lattice_angstrom": [[11.424, 0.0, 0.0], [-5.712, 9.894, 0.0], [0.0, 0.0, 24.519]], "sites_fractional": [["W", 0.1899, 0.6609, 0.0686], ["Se", 0.8547, 0.329, 0.0014], ["Se", 0.8584, 0.3311, 0.138], ["W", 0.3544, 0.9965, 0.0706], ["Se", 0.0231, 0.6618, 0.0006], ["Se", 0.0244, 0.6644, 0.1356], ["W", 0.1892, 0.165, 0.0685], ["Se", 0.8554, 0.8304, 1.0], ["Se", 0.8549, 0.8316, 0.1346], ["W", 0.3552, 0.4955, 0.0686], ["Se", 0.0232, 0.1648, 0.0002], ["Se", 0.022, 0.1638, 0.1366], ["W", 0.5253, 0.8313, 0.069], ["Se", 0.1895, 0.4957, 0.0001], ["Se", 0.19, 0.4956, 0.1368], ["W", 0.5219, 0.3317, 0.0713], ["Se", 0.1914, 0.9977, 0.0008], ["Se", 0.1842, 0.9967, 0.1357], ["W", 0.6885, 0.6642, 0.0686], ["Se", 0.3581, 0.3294, 0.001], ["Se", 0.3536, 0.3306, 0.1378], ["W", 0.8557, 0.9986, 0.0679], ["Se", 0.5213, 0.6632, 0.0012], ["Se", 0.5217, 0.6629, 0.136], ["W", 0.6918, 0.1637, 0.0709], ["Se", 0.3577, 0.8328, 0.0028], ["Se", 0.357, 0.8269, 0.1362], ["W", 0.8569, 0.4957, 0.0696], ["Se", 0.5239, 0.1649, 0.0059], ["Se", 0.5223, 0.1627, 0.1386], ["W", 0.0221, 0.83, 0.0676], ["Se", 0.6888, 0.4951, 0.0029], ["Se", 0.6918, 0.5006, 0.138], ["W", 0.0229, 0.3306, 0.0689], ["Se", 0.6888, 0.9988, 0.0006], ["Se", 0.6907, 0.9958, 0.1377], ["Y", 0.6522, 0.7865, 0.7853], ["Ti", 0.6041, 0.4945, 0.7664], ["O", 0.3441, 0.9174, 0.6783], ["N", 0.663, 0.1491, 0.6507], ["Y", 0.1035, 0.6758, 0.2608], ["O", 0.3379, 0.1001, 0.7777], ["Y", 0.7721, 0.374, 0.677], ["N", 0.6868, 0.1633, 0.4295], ["N", 0.5913, 0.9909, 0.5455], ["N", 0.8676, 0.499, 0.3079], ["O", 0.1315, 0.4876, 0.8164], ["O", 0.2331, 0.7295, 0.5718], ["O", 0.5961, 0.6629, 0.2692], ["O", 0.2882, 0.1733, 0.6637], ["O", 0.8661, 0.0331, 0.5533], ["Y", 0.2433, 0.5303, 0.5979], ["O", 0.8889, 0.1055, 0.6631], ["Y", 0.0495, 0.6352, 0.8382], ["N", 0.1153, 0.0385, 0.3754], ["Y", 0.5317, 0.755, 0.3358], ["O", 0.9337, 0.7464, 0.8719], ["N", 0.5104, 0.8681, 0.4196], ["Y", 0.7035, 0.2753, 0.8329], ["Y", 0.3642, 0.2698, 0.3596], ["O", 0.4399, 0.7858, 0.7862], ["N", 0.0542, 0.8191, 0.6268], ["O", 0.293, 0.3803, 0.8595], ["Ti", 0.6149, 0.1452, 0.5795], ["Y", 0.0671, 0.4563, 0.7289], ["O", 0.9732, 0.8941, 0.4649], ["Y", 0.4621, 0.1454, 0.7076], ["O", 0.0058, 0.2436, 0.4684], ["O", 0.7626, 0.2926, 0.5431], ["O", 0.0337, 0.6282, 0.7421], ["O", 0.8402, 0.9839, 0.7944], ["N", 0.9419, 0.2847, 0.3377], ["O", 0.4148, 0.1951, 0.4394], ["N", 0.8217, 0.7118, 0.3752], ["Y", 0.4181, 0.7969, 0.5171], ["O", 0.1297, 0.1095, 0.855], ["Ti", 0.8964, 0.3606, 0.2779], ["O", 0.6783, 0.7727, 0.5024], ["O", 0.2686, 0.5561, 0.687], ["Y", 0.2035, 0.4531, 0.4639], ["O", 0.565, 0.4169, 0.3326], ["Y", 0.2598, 0.9268, 0.5942], ["O", 0.0107, 0.9179, 0.7283], ["O", 0.8442, 0.4755, 0.8638], ["Y", 0.5928, 0.3105, 0.4911], ["O", 0.4082, 0.4589, 0.6172], ["O", 0.5828, 0.4006, 0.8324], ["O", 0.2759, 0.9075, 0.2427], ["N", 0.063, 0.4688, 0.2478], ["N", 0.5759, 0.3752, 0.7103], ["O", 0.3201, 0.913, 0.4675], ["N", 0.3234, 0.6913, 0.3142], ["Y", 0.4234, 0.7733, 0.6959], ["Y", 0.1809, 0.4723, 0.325], ["Y", 0.3185, 0.2537, 0.5828], ["Y", 0.2774, 0.7675, 0.3883], ["N", 0.1188, 0.5554, 0.4139], ["Y", 0.7569, 0.6194, 0.2924], ["N", 0.4799, 0.5536, 0.7619], ["Y", 0.0394, 0.1899, 0.3888], ["O", 0.7606, 0.7795, 0.6148], ["Y", 0.747, 0.6357, 0.4643], ["Y", 0.2081, 0.019, 0.4579], ["Y", 0.6718, 0.3198, 0.3561], ["N", 0.5984, 0.6878, 0.8695], ["Y", 0.9489, 0.2488, 0.5859], ["O", 0.2771, 0.73, 0.8776], ["Y", 0.5671, 0.6224, 0.57], ["Y", 0.5011, 0.0245, 0.2659], ["Y", 0.9544, 0.6061, 0.3853], ["O", 0.6406, 0.8829, 0.7047], ["N", 0.4692, 0.0675, 0.3502], ["O", 0.1319, 0.281, 0.7428], ["Ti", 0.9278, 0.896, 0.3936], ["O", 0.5806, 0.094, 0.7712], ["Y", 0.9923, 0.6041, 0.5822], ["Y", 0.3637, 0.5898, 0.8396], ["O", 0.3653, 0.5799, 0.5203], ["Y", 0.348, 0.406, 0.7017], ["O", 0.9856, 0.43, 0.6418], ["Y", 0.739, 0.9815, 0.4761], ["O", 0.8156, 0.5503, 0.633], ["O", 0.1462, 0.2851, 0.6081], ["N", 0.7707, 0.45, 0.4346], ["O", 0.4801, 0.7458, 0.6085], ["O", 0.846, 0.319, 0.7506], ["N", 0.2526, 0.3707, 0.386], ["Y", 0.6979, 0.9363, 0.6173], ["Y", 0.7374, 0.5877, 0.8826], ["Y", 0.7633, 0.0962, 0.7375], ["N", 0.8309, 0.985, 0.3909], ["O", 0.1659, 0.8494, 0.8095], ["Y", 0.1487, 0.84, 0.7214], ["Y", 0.3571, 0.223, 0.8499], ["Y", 0.8893, 0.3514, 0.4653], ["O", 0.853, 0.2012, 0.8554], ["O", 0.613, 0.931, 0.2881], ["Y", 0.9443, 0.8806, 0.5552], ["O", 0.1787, 0.0446, 0.5446], ["Y", 0.0717, 0.1112, 0.6874], ["Ti", 0.5012, 0.0325, 0.422], ["Y", 0.0833, 0.2694, 0.8348], ["Y", 0.8508, 0.7222, 0.6783], ["N", 0.9653, 0.782, 0.2547], ["O", 0.7621, 0.6683, 0.7658], ["O", 0.7013, 0.2137, 0.2779], ["N", 0.489, 0.1266, 0.8773], ["O", 0.2782, 0.183, 0.2753], ["Y", 0.9972, 0.9188, 0.8203], ["O", 0.0603, 0.4512, 0.5357], ["Y", 0.1417, 0.9615, 0.2955], ["Y", 0.7389, 0.0879, 0.3467], ["O", 0.9028, 0.6761, 0.523], ["O", 0.1257, 0.7864, 0.3423], ["Y", 0.3929, 0.9461, 0.8221], ["O", 0.4651, 0.1715, 0.5696], ["O", 0.5706, 0.4746, 0.5135], ["H", 0.5763, 0.6854, 0.2338], ["H", 0.2609, 0.9288, 0.206], ["H", 0.3129, 0.2339, 0.2421], ["H", 0.9487, 0.8099, 0.2172], ["H", 0.6227, 0.7571, 0.9003], ["H", 0.2824, 0.7463, 0.9164], ["H", 0.4989, 0.1076, 0.9171], ["H", 0.8134, 0.1057, 0.8619]]}, "structure_after_r2scan": {"lattice_angstrom": [[11.424, 0.0, 0.0], [-5.712, 9.894, 0.0], [0.0, 0.0, 24.519]], "sites_fractional": [["W", 0.2549, 0.7304, 0.066], ["Se", 0.9213, 0.3976, 0.9967], ["Se", 0.9201, 0.3972, 0.1347], ["W", 0.4212, 0.0662, 0.0656], ["Se", 0.0871, 0.7302, 0.9977], ["Se", 0.086, 0.729, 0.1328], ["W", 0.2539, 0.2331, 0.0654], ["Se", 0.9204, 0.8994, 0.9969], ["Se", 0.9222, 0.9019, 0.1332], ["W", 0.4209, 0.5648, 0.0667], ["Se", 0.0874, 0.2333, 0.9972], ["Se", 0.0872, 0.2326, 0.1342], ["W", 0.5896, 0.8997, 0.0664], ["Se", 0.2549, 0.5636, 0.9981], ["Se", 0.2534, 0.5643, 0.1352], ["W", 0.5854, 0.3977, 0.0669], ["Se", 0.2542, 0.0659, 0.997], ["Se", 0.2533, 0.0658, 0.1329], ["W", 0.7549, 0.734, 0.0664], ["Se", 0.4215, 0.3994, 0.9975], ["Se", 0.4192, 0.3976, 0.135], ["W", 0.9211, 0.0666, 0.0653], ["Se", 0.5873, 0.7324, 0.999], ["Se", 0.5881, 0.7328, 0.1347], ["W", 0.7551, 0.2328, 0.0658], ["Se", 0.4224, 0.8988, 0.9983], ["Se", 0.423, 0.8994, 0.1335], ["W", 0.9201, 0.5618, 0.0656], ["Se", 0.5893, 0.2347, 0.9986], ["Se", 0.5873, 0.2313, 0.1347], ["W", 0.0866, 0.8984, 0.065], ["Se", 0.7526, 0.5646, 0.9994], ["Se", 0.7541, 0.5651, 0.1343], ["W", 0.0866, 0.3987, 0.0663], ["Se", 0.7539, 0.0656, 0.9972], ["Se", 0.7558, 0.0668, 0.1345], ["Y", 0.6276, 0.7645, 0.7855], ["Ti", 0.5819, 0.4712, 0.7657], ["O", 0.3244, 0.8992, 0.6803], ["N", 0.6381, 0.1254, 0.6522], ["Y", 0.0751, 0.6546, 0.2599], ["O", 0.3183, 0.0773, 0.7779], ["Y", 0.7532, 0.3539, 0.6754], ["N", 0.67, 0.1418, 0.4308], ["N", 0.5759, 0.9715, 0.5465], ["N", 0.8472, 0.4755, 0.3097], ["O", 0.113, 0.4699, 0.8174], ["O", 0.2154, 0.7148, 0.5756], ["O", 0.5765, 0.6409, 0.2701], ["O", 0.2699, 0.1486, 0.6633], ["O", 0.8505, 0.015, 0.5551], ["Y", 0.2263, 0.5127, 0.5984], ["O", 0.8698, 0.0875, 0.6643], ["Y", 0.0337, 0.6184, 0.8386], ["N", 0.1012, 0.022, 0.3746], ["Y", 0.5176, 0.7312, 0.3407], ["O", 0.916, 0.7299, 0.8756], ["N", 0.4971, 0.8439, 0.4222], ["Y", 0.6848, 0.2558, 0.833], ["Y", 0.3431, 0.2516, 0.3597], ["O", 0.4184, 0.7642, 0.7863], ["N", 0.0346, 0.8099, 0.63], ["O", 0.2732, 0.3614, 0.862], ["Ti", 0.595, 0.1243, 0.5801], ["Y", 0.0475, 0.4396, 0.7295], ["O", 0.9602, 0.8708, 0.4645], ["Y", 0.446, 0.1258, 0.7083], ["O", 0.9904, 0.2292, 0.4706], ["O", 0.743, 0.2744, 0.5455], ["O", 0.0228, 0.6162, 0.744], ["O", 0.8135, 0.962, 0.7983], ["N", 0.928, 0.2642, 0.338], ["O", 0.3938, 0.1829, 0.4386], ["N", 0.8014, 0.6908, 0.3761], ["Y", 0.397, 0.7802, 0.5194], ["O", 0.1101, 0.0924, 0.8546], ["Ti", 0.8767, 0.3377, 0.2801], ["O", 0.6743, 0.756, 0.5056], ["O", 0.2493, 0.5371, 0.6879], ["Y", 0.1865, 0.4396, 0.4641], ["O", 0.5457, 0.393, 0.3311], ["Y", 0.2395, 0.9132, 0.5972], ["O", 0.9882, 0.9008, 0.7317], ["O", 0.8266, 0.4568, 0.8631], ["Y", 0.5708, 0.2891, 0.4913], ["O", 0.3883, 0.4398, 0.617], ["O", 0.5614, 0.3771, 0.8313], ["O", 0.2562, 0.8839, 0.2405], ["N", 0.0419, 0.45, 0.2471], ["N", 0.5585, 0.3564, 0.7091], ["O", 0.3061, 0.8953, 0.4681], ["N", 0.3152, 0.6787, 0.315], ["Y", 0.4024, 0.755, 0.6956], ["Y", 0.1664, 0.4595, 0.3254], ["Y", 0.3016, 0.2346, 0.583], ["Y", 0.2622, 0.7546, 0.3864], ["N", 0.1057, 0.5411, 0.4114], ["Y", 0.7343, 0.5946, 0.2947], ["N", 0.4568, 0.5296, 0.7626], ["Y", 0.0244, 0.1738, 0.3914], ["O", 0.7416, 0.7599, 0.6174], ["Y", 0.731, 0.6144, 0.4657], ["Y", 0.1934, 0.0015, 0.4584], ["Y", 0.6493, 0.294, 0.357], ["N", 0.5752, 0.6683, 0.8716], ["Y", 0.9346, 0.23, 0.5868], ["O", 0.262, 0.7148, 0.8794], ["Y", 0.55, 0.6046, 0.5711], ["Y", 0.479, 0.9864, 0.2701], ["Y", 0.9365, 0.5852, 0.3868], ["O", 0.6212, 0.8631, 0.7064], ["N", 0.4467, 0.0334, 0.3524], ["O", 0.1112, 0.26, 0.7431], ["Ti", 0.9125, 0.8763, 0.394], ["O", 0.5625, 0.0746, 0.7736], ["Y", 0.9781, 0.5875, 0.5838], ["Y", 0.3428, 0.5696, 0.8402], ["O", 0.3483, 0.5656, 0.5208], ["Y", 0.3239, 0.3856, 0.7012], ["O", 0.968, 0.4101, 0.6425], ["Y", 0.7234, 0.9613, 0.4785], ["O", 0.8058, 0.5373, 0.6361], ["O", 0.1294, 0.2649, 0.6107], ["N", 0.7503, 0.4269, 0.4347], ["O", 0.4618, 0.7263, 0.6096], ["O", 0.8252, 0.3017, 0.7498], ["N", 0.2348, 0.3559, 0.3858], ["Y", 0.6803, 0.9174, 0.6188], ["Y", 0.7189, 0.5714, 0.8763], ["Y", 0.7447, 0.0775, 0.7385], ["N", 0.8192, 0.969, 0.394], ["O", 0.1463, 0.833, 0.8129], ["Y", 0.1333, 0.8307, 0.7247], ["Y", 0.3365, 0.2035, 0.8484], ["Y", 0.8678, 0.3307, 0.4683], ["O", 0.8339, 0.1795, 0.8532], ["O", 0.6031, 0.9062, 0.2911], ["Y", 0.9231, 0.8595, 0.5554], ["O", 0.1596, 0.0269, 0.5445], ["Y", 0.0529, 0.0904, 0.6864], ["Ti", 0.4864, 0.0056, 0.4241], ["Y", 0.0649, 0.2525, 0.8345], ["Y", 0.8343, 0.7064, 0.6808], ["N", 0.9409, 0.7616, 0.2533], ["O", 0.741, 0.6443, 0.7717], ["O", 0.6819, 0.1869, 0.2794], ["N", 0.4652, 0.1078, 0.8804], ["O", 0.2668, 0.1589, 0.2746], ["Y", 0.9754, 0.9004, 0.823], ["O", 0.0448, 0.4357, 0.5368], ["Y", 0.1224, 0.9409, 0.2951], ["Y", 0.7251, 0.0666, 0.3483], ["O", 0.8867, 0.6555, 0.5249], ["O", 0.1039, 0.7638, 0.3402], ["Y", 0.374, 0.9265, 0.8238], ["O", 0.4447, 0.1493, 0.5689], ["O", 0.5531, 0.455, 0.5147], ["H", 0.5771, 0.6966, 0.2405], ["H", 0.2472, 0.9172, 0.2054], ["H", 0.3167, 0.2122, 0.2437], ["H", 0.908, 0.7876, 0.2191], ["H", 0.6095, 0.7505, 0.8968], ["H", 0.2655, 0.7322, 0.9179], ["H", 0.4711, 0.0872, 0.9203], ["H", 0.802, 0.0828, 0.8504]]}, "definitions": "The barrier for holes is the channel's valence edge less the insulator's, and that for electrons is the insulator's conduction edge less the channel's. By our own rule, the glass's valence edge passes over one filled level for every 20 anions, which in oxides usually puts it 0.2 to 0.7 eV under the highest, and with nitrogen can put it further. Its conduction edge passes over up to as many empty levels that are spread over fewer than ten atoms.", "run_times": ["r²SCAN and HSE06 on the channel in our DFT code, 2 runs (3 to 12 atoms): 24 to 45 s each on 16 vCPUs (AMD EPYC, Intel Xeon).", "melt, quench and vibrations of the glass with PET-MAD, 6 runs (101 atoms): 1,977 to 2,449 s each on 4 vCPUs (AMD EPYC).", "r²SCAN relaxation of the glass in our DFT code, 6 runs (101 atoms): 224 to 475 s each on 16 vCPUs (AMD EPYC, Intel Xeon).", "levels of the glass in our DFT code, once with HSE06 and twice with dielectric-dependent PBE0, 6 runs (101 atoms): 258 to 420 s each on 16 vCPUs (AMD EPYC).", "melt and quench of the film with PET-MAD, 16 runs (129 atoms): 1,129 to 3,115 s each on 4 vCPUs (AMD EPYC, Intel Xeon).", "relaxation of the sheet on the film with PET-MAD and D3, 16 runs (165 atoms): 224 to 1,116 s each on 4 vCPUs (AMD EPYC, Intel Xeon).", "r²SCAN+rVV10 relaxation of the stack in our DFT code, 16 runs (165 atoms): 97 to 572 s each on 16 vCPUs (AMD EPYC, Intel Xeon)."]}